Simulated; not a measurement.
{"formula": "Zr3Te", "space_group": "I-4", "property": "core-level shift in X-ray photoemission", "of": {"line": "Zr 3d", "reference": "zirconium, in space group 194"}, "method": {"name": "r²SCAN without spin–orbit coupling, with a core electron lifted to the Fermi level on one atom in a supercell of 48 atoms, and the valence electrons relaxed (ΔSCF). Our own script subtracts the reference crystal's result", "program": "VASP 6.6.1", "known_error": "In our tests on 43 lines of metals it missed the measured shifts by 0.3 eV on average, and Pd's and Pt's in intermetallics were about 0.6 too high."}, "notes": ["The sites of Zr are numbered as the structure lists them, and a value without a site is the mean over its atoms.", "A positive shift is a higher binding energy than the reference's. The initial-state part is from the level's depth in the ground state, and the screening part is positive where the hole is screened less well than in the reference. Satellites, vibrations and surfaces are left out.", "The level's depth is from the crystal's own cell, and the screening part from two runs of the supercell with the same settings, with the hole and without. There the hole's atom is a species of its own, and the others may have softer PAW files.", "The reference was calculated at its measured structure."], "values": {"binding_energy_from_the_fermi_level_eV": 178.91, "binding_energy_shift_eV": 0.11, "initial_state_part_eV": 0.14, "screening_part_eV": -0.03, "binding_energy_from_the_fermi_level_by_site_eV": {"Zr1": 178.98, "Zr2": 178.91, "Zr3": 178.83}, "binding_energy_shift_by_site_eV": {"Zr1": 0.18, "Zr2": 0.1, "Zr3": 0.03}, "initial_state_part_by_site_eV": {"Zr1": 0.26, "Zr2": 0.1, "Zr3": 0.05}, "screening_part_by_site_eV": {"Zr1": -0.07, "Zr2": 0.0, "Zr3": -0.02}, "counted_from": "the Fermi level", "reference_counted_from": "the Fermi level"}, "structure": {"cell": {"a": 11.392, "c": 5.664}, "sites": [["Zr", "8g", 0.0195, 0.1414, 0.2276], ["Zr", "8g", 0.0823, 0.6032, 0.0386], ["Zr", "8g", 0.1856, 0.7171, 0.4871], ["Te", "8g", 0.0329, 0.2113, 0.7264]], "relaxed_in": "r²SCAN", "starting_structure": "a calculated one from the Materials Project"}, "ground_state": {"method": "r²SCAN", "program": "our DFT code", "energy_above_hull_meV_per_atom": 0, "magnetic_order": "none"}, "run_times": {"this_property": ["VASP, r²SCAN ground state with its core levels, 2 runs: 45 s (2 atoms, 5,733 k-points) and 4.3 min (16 atoms, 320 k-points) on 16 vCPUs.", "VASP, r²SCAN ΔSCF core-level binding energy from a ground state and a core-hole run, 4 runs: from 9.2 min (36 atoms, 48 k-points) to 30 min (48 atoms, 3×3×3 k-mesh) on 16 vCPUs (AMD EPYC), summing to 72 min.", "Together these used 21 vCPU-hours.", "Its runs, timed or not, include those on its reference."]}}